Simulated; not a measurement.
{"formula": "Cs2MnAlS4", "space_group": "Fddd", "property": "magnetic ground state among collinear orders", "method": {"name": "r²SCAN+rVV10", "program": "dft", "known_error": "On insulators without a U in our tests, it told rightly whether a magnet has a net moment or is an antiferromagnet in 124 of 135, missed measured ordered moments by 0.4 μB on average, and gave an order to 9 of 22 that really have none. Its competing phases and elements may have used any of our builds. Put on one zero, their energies agreed within 0.13 meV per atom in nine of ten, but about one magnetic run in fifty ended in another state."}, "notes": ["The moments are spins alone, and a site's is that within a sphere whose radius is about 0.4 of its atom's shortest bond.", "Without a U, the gap in r²SCAN+rVV10 of a compound with moments on an open d shell can be several times too narrow."], "caution": "Some of these results are doubtful; see the notes after them.", "values": {"magnetic_order": "antiferromagnetic", "kind_of_order_is_decided_in_this_method": true, "net_moment_μB_per_formula_unit": 0.0, "site_moments_μB": {"Mn": [3.48, -3.48]}, "list_of_orders": [{"order": "the ground state's order (spins opposed in all of the Mn–Mn pairs at 5.92 Å, half at 7.05 Å and 1/4 at 7.21 Å)", "energy_meV_per_magnetic_atom": -20}, {"order": "spins opposed in all of the Mn–Mn pairs at 5.92 Å, half at 7.05 Å and 3/4 at 7.21 Å", "energy_meV_per_magnetic_atom": -19.8}, {"order": "parallel spins", "energy_meV_per_magnetic_atom": 0}, {"order": "spins opposed in none of the Mn–Mn pairs at 5.92 Å, none at 7.05 Å and half at 7.21 Å", "energy_meV_per_magnetic_atom": 0.7}]}, "structure": {"origin_choice": 2, "cell": {"a": 5.915, "b": 12.8, "c": 25.165}, "sites": [["Cs", "16g", 0.125, 0.125, 0.4482], ["Mn", "8a", 0.125, 0.125, 0.125], ["Al", "8b", 0.125, 0.125, 0.625], ["S", "32h", 0.1195, 0.2899, 0.9279]], "relaxed_in": "r²SCAN+rVV10", "starting_structure": "a calculated one from the Alexandria database"}, "ground_state": {"method": "r²SCAN+rVV10", "program": "dft", "energy_above_hull_meV_per_atom": 58}, "notes_on_the_results": {"notes": ["By their coarse meshes of k-points, the list's energies can be several meV off.", "Spins are opposed in all of the Mn–Mn pairs at 5.92 Å and in half at 7.05 Å. The spins form (111) layers 1.3 to 3.9 Å apart, two up and two down.", "This is the lowest state found from six collinear starts. The list's distances and energies, per Mn, are from rougher runs with fewer k-points, on the structure relaxed from parallel spins. With the full k-points, and relaxed only where that promised a gain, this state lies 20 meV per Mn below parallel spins. Relaxing this order promised next to no gain, so its structure is the one to which the parallel start relaxed. The list leaves out further states, from +1.4 up."]}}